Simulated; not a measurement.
{"material": "amorphous Si₇₉La₂₁ oxynitride with 54% N", "family": "silicate glasses and oxynitrides", "design": {"base": "Si", "second": "La", "second_percent": 21, "third": null, "third_percent": 0, "fourth": null, "fourth_percent": 0, "nitrogen": 54}, "nominal_atomic_percent": {"La": 8.43, "N": 32.33, "O": 27.54, "Si": 31.7}, "method": "One cell of this glass, which learned potentials quenched from the melt and DFT then relaxed. One cell's values scatter about the glass's. Springs kept the hot anions from pairing. So fast a quench leaves more disorder than a real glass has, and the composition may really crystallise or unmix. VASP then calculated the cells in r²SCAN+rVV10 at one k-point, without spin. A cell counts as relaxed if no force is over 0.15 eV/Å. A learned potential proposes how the ions follow a strain or a field, and directions in which it slides are pinned. That can leave one cell's modulus a fifth too high. The moduli are Voigt's averages, an upper bound. Neighbours are counted within 1.32 times the cation's usual distance to its three nearest anions, and their means are over the cations. The mean bond length averages each kind of bond's median. The formation energy is from the elements' crystals and molecules, whose runs had their own cutoff and k-meshes, with no correction. The electrons' responses are plain r²SCAN's. The spectrum is of independent electrons on a finer mesh, with the empty bands raised by HSE06's shift. Tauc's line is fitted where α is 30,000 to 200,000 per cm, and no gap is given where it ends well below the cells' lowest transitions. The index is at 633 nm, from ε∞ in a finite field, with that spectrum's dispersion.", "check_against_measurements": {"summary": "Against measurements on dense films and bulk glasses of oxides and oxynitrides, this method's mean error, and its root-mean-square error in a change, were: density 1% low and 5% (45 cases); Young's modulus 18% low and 21% (29 cases); index 1% high and 3% (34 cases); dielectric constant κ 3% low and 37% (76 cases); Tauc gap 13% low and 23% (31 cases, and 1 with no value). Over amorphous materials of all sorts, they were 1% high and 2% for 50 bond lengths, and 1% high and 13% for 53 coordination numbers. No formation energy or thermal conductivity was compared.", "properties": {"density": {"bar": "met", "least_change_taken_as_resolved": "12%"}, "Young's modulus": {"bar": "missed, with an error in a change of 21% (23% among films), against a bar of 11% and 64% for predicting no change", "least_change_taken_as_resolved": "26%"}, "refractive index": {"bar": "missed, with an error in a change of 4.1% among films, against a bar of 3.5% and 19% for predicting no change", "least_change_taken_as_resolved": "7%"}, "dielectric constant κ": {"bar": "missed, with an error in a change of 37% (45% among films), against a bar of 15% and 90% for predicting no change", "least_change_taken_as_resolved": "45%"}, "Tauc gap": {"bar": "missed, with an error in a change of 23%, against a bar of 9% and 39% for predicting no change", "least_change_taken_as_resolved": "26%"}, "mean bond length": {"bar": "missed, with an error in a change of 2.7% among films, against a bar of 2% and 22% for predicting no change", "least_change_taken_as_resolved": "4%"}, "mean coordination number": {"bar": "missed, with an error in a change of 13% (15% among films), against a bar of 10% and 69% for predicting no change", "least_change_taken_as_resolved": "17%"}}}, "atoms_in_the_cell": {"La": 8, "N": 32, "O": 26, "Si": 31}, "density_g_per_cm3": 3.721, "youngs_modulus_gpa": 121.719, "mean_coordination": 4.615, "mean_bond_length_angstrom": 1.997, "formation_energy_ev_per_atom": -2.024, "bulk_modulus_gpa": 93.321, "shear_modulus_gpa": 47.449, "failures": [], "structure_from_the_learned_potential": {"cubic_cell_side_angstrom": 10.855, "positions_angstrom": {"La": [[4.116, 7.011, 6.242], [10.637, 9.271, 9.333], [6.818, 1.135, 6.8], [8.865, 7.196, 1.551], [5.644, 6.061, 3.224], [2.493, 0.528, 4.065], [7.253, 7.593, 8.518], [2.275, 4.835, 3.385]], "N": [[10.183, 3.565, 2.973], [2.343, 5.771, 1.066], [2.708, 9.187, 5.322], [2.713, 1.091, 1.589], [4.297, 4.844, 4.992], [9.479, 6.791, 4.088], [8.297, 1.92, 8.491], [1.527, 9.987, 7.829], [10.833, 0.843, 3.822], [4.834, 9.854, 0.64], [5.974, 5.513, 7.748], [9.146, 10.67, 7.114], [2.414, 1.225, 9.699], [10.252, 2.608, 6.626], [0.854, 4.632, 7.104], [4.429, 2.908, 8.262], [2.11, 1.817, 7.034], [4.387, 0.473, 8.02], [1.419, 2.982, 4.713], [4.959, 4.732, 10.277], [10.079, 3.896, 9.145], [1.91, 7.337, 7.262], [9.04, 2.493, 0.45], [1.455, 6.916, 4.165], [0.228, 7.961, 0.735], [1.104, 5.881, 9.639], [4.382, 4.275, 1.91], [1.886, 9.36, 2.701], [4.511, 1.895, 5.457], [10.811, 8.708, 5.79], [6.68, 3.367, 6.123], [0.839, 2.975, 0.427]], "O": [[7.466, 4.08, 9.811], [8.697, 10.183, 4.532], [0.629, 10.765, 0.509], [0.027, 1.035, 8.767], [6.615, 2.921, 1.179], [7.253, 0.385, 0.475], [8.72, 5.014, 7.083], [10.23, 4.955, 0.694], [4.652, 6.995, 0.716], [5.099, 1.301, 2.376], [8.326, 1.077, 2.667], [7.08, 6.065, 5.395], [9.262, 7.623, 9.047], [8.196, 8.28, 6.089], [5.549, 9.014, 6.972], [4.855, 1.509, 10.715], [9.914, 9.684, 2.265], [3.921, 7.487, 3.65], [7.218, 7.771, 3.46], [3.34, 5.378, 8.13], [7.301, 8.558, 0.165], [7.075, 5.533, 1.18], [6.053, 3.324, 3.656], [4.557, 8.472, 9.243], [6.412, 10.129, 9.162], [2.529, 8.22, 10.637]], "Si": [[1.519, 6.949, 0.178], [1.101, 3.041, 6.365], [10.061, 4.16, 7.472], [0.624, 9.428, 1.611], [6.5, 4.427, 0.176], [4.748, 4.611, 8.548], [10.248, 3.391, 1.347], [1.579, 0.723, 8.27], [3.828, 1.855, 6.959], [4.241, 0.603, 1.127], [1.584, 1.361, 0.367], [7.113, 4.877, 6.635], [9.664, 1.308, 7.691], [3.932, 5.395, 0.675], [9.305, 9.538, 5.924], [10.852, 2.482, 3.981], [8.712, 3.021, 9.673], [8.031, 7.279, 4.77], [5.028, 9.752, 8.283], [0.36, 4.457, 10.283], [5.256, 3.443, 5.14], [9.461, 0.043, 3.292], [4.043, 1.608, 9.347], [1.736, 5.869, 8.013], [4.121, 8.382, 0.0], [2.485, 8.269, 3.855], [10.854, 7.391, 4.712], [5.324, 2.932, 2.291], [7.84, 1.649, 1.243], [1.586, 8.866, 6.582], [6.491, 9.923, 10.825]]}}, "structure_relaxed_by_dft": {"cubic_cell_side_angstrom": 10.829, "positions_angstrom": {"La": [[4.122, 6.978, 6.224], [10.602, 9.267, 9.317], [6.808, 1.117, 6.767], [8.864, 7.164, 1.56], [5.635, 6.07, 3.187], [2.505, 0.54, 4.067], [7.237, 7.55, 8.516], [2.265, 4.827, 3.381]], "N": [[10.141, 3.567, 2.971], [2.327, 5.764, 1.061], [2.704, 9.177, 5.307], [2.711, 1.124, 1.597], [4.276, 4.826, 4.981], [9.465, 6.707, 4.128], [8.269, 1.911, 8.469], [1.516, 9.967, 7.815], [10.806, 0.838, 3.811], [4.824, 9.828, 0.642], [5.942, 5.509, 7.722], [9.127, 10.617, 7.14], [2.418, 1.219, 9.684], [10.226, 2.596, 6.612], [0.849, 4.626, 7.066], [4.434, 2.894, 8.237], [2.109, 1.811, 7.013], [4.378, 0.456, 8.002], [1.426, 2.959, 4.687], [4.935, 4.714, 10.248], [10.042, 3.902, 9.113], [1.913, 7.32, 7.232], [9.014, 2.49, 0.448], [1.454, 6.913, 4.12], [0.229, 7.954, 0.736], [1.095, 5.877, 9.604], [4.356, 4.255, 1.902], [1.897, 9.355, 2.685], [4.505, 1.884, 5.429], [10.788, 8.68, 5.778], [6.665, 3.354, 6.105], [0.826, 2.985, 0.417]], "O": [[7.442, 4.081, 9.776], [8.665, 10.175, 4.55], [0.618, 10.758, 0.522], [0.033, 1.052, 8.757], [6.596, 2.919, 1.175], [7.245, 0.384, 0.472], [8.69, 5.021, 7.051], [10.19, 4.967, 0.692], [4.636, 6.973, 0.719], [5.094, 1.29, 2.385], [8.289, 1.074, 2.679], [7.025, 6.055, 5.378], [9.257, 7.603, 9.035], [8.178, 8.244, 6.085], [5.558, 8.967, 6.95], [4.854, 1.51, 10.694], [9.88, 9.648, 2.273], [3.929, 7.484, 3.641], [7.233, 7.753, 3.446], [3.321, 5.351, 8.102], [7.301, 8.528, 0.168], [7.063, 5.523, 1.17], [6.057, 3.327, 3.644], [4.561, 8.439, 9.221], [6.408, 10.094, 9.145], [2.518, 8.206, 10.593]], "Si": [[1.508, 6.937, 0.171], [1.096, 3.028, 6.338], [10.029, 4.159, 7.44], [0.621, 9.415, 1.612], [6.474, 4.417, 0.168], [4.731, 4.593, 8.524], [10.212, 3.398, 1.345], [1.583, 0.726, 8.258], [3.827, 1.846, 6.935], [4.227, 0.604, 1.13], [1.58, 1.375, 0.373], [7.083, 4.868, 6.613], [9.638, 1.299, 7.681], [3.906, 5.372, 0.667], [9.284, 9.506, 5.929], [10.823, 2.476, 3.96], [8.683, 3.016, 9.644], [8.017, 7.239, 4.77], [5.027, 9.718, 8.254], [0.35, 4.458, 10.25], [5.248, 3.432, 5.121], [9.43, 0.041, 3.296], [4.045, 1.602, 9.323], [1.726, 5.86, 7.983], [4.107, 8.359, 0.003], [2.487, 8.266, 3.842], [0.006, 7.344, 4.721], [5.307, 2.926, 2.29], [7.821, 1.65, 1.248], [1.588, 8.851, 6.565], [6.479, 9.893, 10.81]]}}, "run_times": ["melt and quench on the learned potential PET-MAD-S 1.6 (with VASP's single points, to correct its pressure), 6 runs (97 to 102 atoms): 6,285 to 7,757 s each on 4 vCPUs (AMD EPYC).", "r²SCAN+rVV10 relaxation in VASP, 6 runs (97 to 102 atoms): 226 to 624 s each on 16 vCPUs (AMD EPYC, Intel Xeon).", "r²SCAN response to a field in VASP, 4 runs (100 to 102 atoms): 918 to 2,164 s each on 16 vCPUs (AMD EPYC, Intel Xeon).", "r²SCAN+rVV10 force constants in VASP, 4 runs (100 to 102 atoms): 575 to 1,134 s each on 16 vCPUs (AMD EPYC).", "r²SCAN+rVV10 elastic constants in VASP, 6 runs (97 to 102 atoms): 814 to 1,515 s each on 16 vCPUs (AMD EPYC, Intel Xeon).", "HSE06 levels in VASP, 4 runs (100 to 102 atoms): 150 to 223 s each on 16 vCPUs (AMD EPYC, Intel Xeon).", "r²SCAN optical spectrum in VASP, 4 runs (100 to 102 atoms): 575 to 1,133 s each on 16 vCPUs (AMD EPYC, Intel Xeon)."]}